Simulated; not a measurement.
{"formula": "K5IrO6", "space_group": "C2/m", "property": "band gap", "method": {"name": "HSE06, without phonons or spin–orbit coupling", "program": "The DFT code (and the DFT code for the ground state's spin–orbit coupling)", "known_error": "In our one test on a magnet of a 4d or 5d metal HSE06's gap was about 2 eV wider than the measured one, and in 44 magnetic insulators of 3d metals it missed by 0.7 eV on average."}, "notes": ["Whether the gap is direct is judged in the zone of the magnetic cell, which is twice as large as the crystal's primitive cell and folds its bands.", "Spin–orbit coupling, which is left out, may change this gap.", "An atomic sphere holds only a third to three quarters of a 4d or 5d ion's spin.", "The remaining notes are on the crystal's structure and ground state.", "The magnetic orders were compared without spin–orbit coupling, which is strong on Ir, and can change which is lowest.", "r²SCAN can choose the wrong magnetic order, or give one to a crystal that really has none."], "caution": "Some of these results are doubtful; see the notes after them.", "values": {"band_gap_eV": 1.36, "gap_type": "indirect, but nearly direct", "least_direct_gap_eV": 1.39, "band_gap_with_spin_orbit_eV": null, "sizes_of_the_largest_moments_within_atomic_spheres_μB": {"Ir": 0.8, "O": 0.23}}, "structure": {"cell": {"a": 6.342, "b": 10.876, "c": 6.154, "beta": 110.34}, "sites": [["K", "2a", 0, 0, 0], ["K", "4g", 0, 0.3312, 0], ["K", "4h", 0, 0.166, 0.5], ["Ir", "2d", 0, 0.5, 0.5], ["O", "4i", 0.3185, 0, 0.6897], ["O", "8j", 0.1892, 0.3743, 0.695]], "relaxed_in": "r²SCAN", "starting_structure": "a calculated one from the Alexandria database"}, "ground_state": {"method": "r²SCAN", "program": "The DFT code, and the DFT code for spin–orbit coupling, in r²SCAN's locally collinear form", "energy_above_hull_meV_per_atom": 0, "band_gap_eV": 0.2, "band_gap_with_spin_orbit_eV": 0.26, "magnetic_order": "antiferromagnetic"}, "notes_on_the_results": {"notes": ["HSE06 can hold up moments and open a false gap in a compound of a 4d or 5d metal that is really a metal, as many ruthenates and molybdates are.", "HSE06 with spin–orbit coupling isn't set up here for magnets. The change that the coupling makes in r²SCAN would leave a gap of 1.41 eV, but what it does to this partly filled shell there needn't hold in HSE06.", "The remaining notes are on the crystal's structure and ground state.", "In its magnetic order, a distortion strains the crystal by up to 0.4% and shifts atoms by up to 0.05 Å, which is averaged out in the structure that is given.", "The two runs' gaps are 0.26 eV with the coupling and 0.21 eV without it. The gap with the coupling is given as it stands, so its difference from the ground state's own gap includes the change of PAW data. The spins' common axis was held where it started, and another may be lower in energy.", "With spin–orbit coupling, Ir's spin density can point many ways within each atom, and r²SCAN has no unique form for that. The run with it takes the locally collinear form, which follows the spin's direction at each point. The gap and Ir's spin can depend strongly on that choice, and on the code. The projected form, which is the DFT code's default and takes only the spin along one axis, tends to give narrower gaps, and the multicollinear form wider ones. None is known to be the most accurate."]}, "run_times": {"this_property": ["HSE06 single point with band energies, 2 runs (24 atoms, 24 k-points, spin-polarised): 81 s (bands at 10 k-points) and 1.8 min (bands at 7 k-points) on 16 vCPUs (AMD EPYC)."]}}